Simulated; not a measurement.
{"formula": "Cs2CaYbBi2", "space_group": "P-4m2", "property": "effective masses", "method": {"name": "r²SCAN+rVV10 without spin–orbit coupling or phonons, as the bare bands' conductivity masses, averaged over each edge's carriers at 300 K", "program": "The DFT code and BoltzTraP2 26.3.1"}, "notes": ["A carrier's mass is the harmonic mean over directions.", "The distance to the next band is the least at one k-point, among the states within 0.1 eV of the edge.", "Spin–orbit coupling on its heavy atoms can change the masses markedly.", "Values are capped at 50 mₑ. A heavier mass is only rough, and the interpolation's noise can make it far too light.", "Coordinates of k are in the reciprocal axes of the conventional cell.", "The remaining notes are on the crystal's structure and ground state.", "r²SCAN binds trivalent Yb too weakly, by about 0.6 eV for each Yb atom beyond its usual error, and divalent YbCl₂ by 0.4, in our tests against measurement.", "r²SCAN puts ytterbium's filled 4f states too high, so the real gap may be much wider than r²SCAN's.", "With spin–orbit coupling a gap in r²SCAN+rVV10 is usually too narrow, so it needn't be nearer the real one than the gap without."], "caution": "Some of these results are doubtful; see the notes after them.", "values": {"electron_mass_mₑ": 0.33, "electron_masses_by_direction_mₑ": {"in the ab plane": 0.3, "along c": 0.43}, "electron_density_of_states_mass_mₑ": 0.36, "effective_density_of_conduction_states_at_300_K_per_cm3": 5.4e+18, "conduction_bottom_at": "Γ", "distance_to_the_next_conduction_band_eV": 0.21, "hole_mass_mₑ": "over 50", "hole_masses_by_direction_mₑ": {"in the ab plane": "over 50", "along c": "over 50"}, "hole_density_of_states_mass_mₑ": "over 50", "valence_top_at": "near k = (0.28, 0.28, 0.5)", "distance_to_the_next_valence_band_eV": 0.0}, "structure": {"cell": {"a": 5.446, "c": 8.91}, "sites": [["Cs", "2g", 0, 0.5, 0.365], ["Ca", "1a", 0, 0, 0], ["Yb", "1b", 0.5, 0.5, 0], ["Bi", "2g", 0, 0.5, 0.809]], "relaxed_in": "r²SCAN+rVV10", "starting_structure": "a calculated one from the Open Quantum Materials Database"}, "ground_state": {"method": "r²SCAN+rVV10", "program": "dft", "energy_above_hull_meV_per_atom": 1, "magnetic_order": "none"}, "notes_on_the_results": {"notes": ["Holes, whose edge lies at a point near k = (0.28, 0.28, 0.5): 270 mₑ in the ab plane and 810 along c, with a harmonic mean of 340. Their density-of-states mass, with all bands and valleys, is 84 mₑ. At the edge's own wavevector, the next band lies 0.02 eV lower. Among the states within 0.1 eV of the edge, that vertical distance falls to zero.", "HSE06 puts the valence top near k = (0.2, 0.2, 0), so the holes' masses may differ from these.", "The gap of these bands, 0.15 eV, is well under HSE06's, 1.48, so a light band's mass is probably too light.", "r²SCAN+rVV10 puts ytterbium's filled 4f states too high, so the holes here may be theirs where a real crystal's aren't.", "The remaining notes are on the crystal's structure and ground state.", "Spin–orbit coupling takes the ground state's density of states at the Fermi level from 0.00 to 2.29 per eV per atom."], "on_the_method": {"known_error": "We have no test on bands as narrow as its holes', whose masses depend strongly on the functional, and whose real carriers often hop as small polarons."}}, "run_times": {"this_property": ["r²SCAN+rVV10 single point with band energies, 5 runs (6 atoms, 96 k-points): from 18 s (bands at 1 k-point) to 55 s (bands at 87 k-points) on 4 vCPUs (Intel Xeon), summing to 2.9 min.", "r²SCAN+rVV10 single point with band energies, 2 runs (6 atoms, 96 k-points, bands at 320 k-points): 14 to 26 s each on 16 vCPUs (Intel Xeon).", "BoltzTraP2, band interpolation and Boltzmann transport (6 atoms, 9 bands, 199 irreducible k-points): 12 s on 4 vCPUs (AMD EPYC).", "Together these used 23 vCPU-minutes."]}}